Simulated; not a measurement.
{"formula": "Sr2MgRhO5", "space_group": "Cmc2_1", "property": "magnetic ground state among collinear orders", "method": {"name": "r²SCAN", "program": "dft", "known_error": "On insulators without a U in our tests, it told rightly whether a magnet has a net moment or is an antiferromagnet in 124 of 135, missed measured ordered moments by 0.4 μB on average, and gave an order to 9 of 22 that really have none. Its competing phases and elements may have used any of our builds. Put on one zero, their energies agreed within 0.13 meV per atom in nine of ten, but about one magnetic run in fifty ended in another state."}, "notes": ["The moments are spins alone, and a site's is that within a sphere whose radius is about 0.4 of its atom's shortest bond. That holds only a third to three quarters of a 4d or 5d ion's spin.", "A label such as O1 counts that element's sites, in the structure's order."], "caution": "Some of these results are doubtful; see the notes after them.", "values": {"magnetic_order": "ferromagnetic", "kind_of_order_is_decided_in_this_method": false, "net_moment_μB_per_formula_unit": 1.0, "magnetisation_T": 0.1, "site_moments_μB": {"Rh": 0.5, "O1": 0.04, "O2": 0.08, "O3": 0.12, "O4": 0.09, "O5": 0.04}, "list_of_orders": [{"order": "parallel spins", "energy_meV_per_magnetic_atom": 0}, {"order": "spins opposed in none of the Rh–Rh pairs at 3.30 Å, none at 5.28 Å and all at 7.23 Å", "energy_meV_per_magnetic_atom": 0.2}, {"order": "spins opposed in none of the Rh–Rh pairs at 3.30 Å, half at 5.28 Å and all at 7.23 Å", "energy_meV_per_magnetic_atom": 0.6}, {"order": "spins opposed in none of the Rh–Rh pairs at 3.30 Å, half at 5.28 Å and none at 7.23 Å", "energy_meV_per_magnetic_atom": 0.6}, {"order": "spins opposed in all of the Rh–Rh pairs at 3.30 Å, half at 5.28 Å and half at 7.23 Å (0.4 μB on Rh)", "energy_meV_per_magnetic_atom": 34}]}, "structure": {"cell": {"a": 3.297, "b": 14.074, "c": 9.905}, "sites": [["Sr", "4a", 0, 0.1187, 0], ["Sr", "4a", 0, 0.126, 0.4269], ["Mg", "4a", 0, 0.4834, 0.2345], ["Rh", "4a", 0, 0.221, 0.706], ["O", "4a", 0, 0.0786, 0.6865], ["O", "4a", 0, 0.281, 0.0818], ["O", "4a", 0, 0.2886, 0.3297], ["O", "4a", 0, 0.368, 0.7085], ["O", "4a", 0, 0.4977, 0.4321]], "relaxed_in": "r²SCAN", "starting_structure": "a calculated one from the Alexandria database"}, "ground_state": {"method": "r²SCAN", "program": "dft", "energy_above_hull_meV_per_atom": 105}, "notes_on_the_results": {"notes": ["By their coarse meshes of k-points, the list's energies can be several meV off.", "The magnetic order is undecided, since the lowest states are too close to rank with confidence. One of them has opposed spins and no net moment, and the values are for another.", "This is the lowest state found from 11 collinear starts. The list's distances and energies, per Rh, are from rougher runs with fewer k-points, on the structure to which parallel spins first relaxed. With the two compared states relaxed and with the full k-points, the best other state (spins opposed in none of the pairs at 3.30 Å, all at 5.28 Å and none at 7.23 Å) lies 0.1 meV per Rh higher. The gap depends on the order: in r²SCAN and on the same k-points, another state, with opposed spins and no net moment, has a gap that is 0.10 eV wider. The list leaves out further states, from +0.9 up.", "Parallel spins gain 10.8 meV per Rh by a distortion that changes the crystal's symmetry, to which an opposed order led, and the comparison allows for that.", "A distortion to a lower symmetry strains the crystal by up to 0.4% and shifts atoms by up to 0.03 Å, which is averaged out in the structure that is given. Before that averaging, Rh has 6 O at 2.01 to 2.09 Å.", "Without a U, the gap in r²SCAN of a compound with moments on an open d shell can be several times too narrow.", "The ground state leaves out spin–orbit coupling, which is strong on Rh, and can change or remove the moments, and with them the order and any gap."]}}